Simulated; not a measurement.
{"formula": "Tl6PbCl8", "space_group": "R-3", "property": "orbital make-up of the electronic states", "method": {"name": "r²SCAN+rVV10, with Löwdin's projections of the states", "program": "our DFT code", "known_error": "In our tests on 61 crystals, our DFT code and VASP agreed within 0.05 eV on a centre and 1 point on a share nine times in ten, but another choice of orbitals often changes a share by 10 to 60% of itself, and typically moves a centre by 0.1 eV, or by 0.3 for an early metal's d and 0.7 for a metal's p."}, "notes": ["Our DFT code projects the states on free atoms' orbitals, made orthogonal by Löwdin's method, and our own script averages over energy, so counts and shares are approximate.", "A shell's centre is the mean energy of the middle 80% of its filled states, over all its element's atoms, and its marks are the means around their 10% and 90% points. Its count includes its share of the bonds, so a formally empty shell has one too.", "Energies are from the valence-band top, and states are counted down to −17 eV. A shell may have gaps between its marks, so its centre is a mean and needn't be a level. Weight in a distant band can pull a mark far out, and the centre too.", "The shares of the highest filled and the lowest empty state are means over any states that are degenerate with them. Those within 0.3 eV can differ, since a flatter band nearby can outweigh that state.", "The rest of the states lies in shells that aren't named, such as most elements' outer s, or in no orbital, as between the atoms.", "These states are calculated without spin–orbit coupling, which would split Pb 6p and Tl 6p.", "The remaining notes are on the crystal's structure and ground state.", "Without spin–orbit coupling, the gap in r²SCAN+rVV10 of a halide of Tl or Pb is typically about 10% too narrow.", "With spin–orbit coupling a gap in r²SCAN+rVV10 is usually too narrow, so it needn't be nearer the real one than the gap without."], "structure": {"cell": {"a": 9.352, "c": 18.593}, "sites": [["Tl", "18f", 0.0148, 0.4043, 0.92], ["Pb", "3a", 0, 0, 0], ["Cl", "6c", 0, 0, 0.33], ["Cl", "18f", 0.0018, 0.2545, 0.0866]], "relaxed_in": "r²SCAN+rVV10", "starting_structure": "a calculated one from the Alexandria database"}, "values": {"filled_shells": {"Tl 6s": {"electrons_per_atom": 1.9, "centre_eV": -3.19, "lower_mark_eV": -4.8, "upper_mark_eV": -0.4}, "Tl 6p": {"electrons_per_atom": 0.8, "centre_eV": null, "lower_mark_eV": null, "upper_mark_eV": -1.2}, "Pb 6s": {"electrons_per_atom": 1.9, "centre_eV": -6.01, "lower_mark_eV": -7.8, "upper_mark_eV": -0.4}, "Pb 6p": {"electrons_per_atom": 1.3, "centre_eV": null, "lower_mark_eV": null, "upper_mark_eV": -2.0}, "Cl 3p": {"electrons_per_atom": 5.4, "centre_eV": -1.81, "lower_mark_eV": -3.6, "upper_mark_eV": -0.6}}, "shares_within_0.3_eV_of_the_valence_band_top_percent": {"Cl 3p": 65, "Tl 6s": 25, "Pb 6s": 6, "Tl 6p": 2, "the rest": 1}, "shares_within_0.3_eV_of_the_conduction_band_bottom_percent": {"Tl 6p": 61, "Pb 6p": 16, "Cl 3p": 9, "Tl 6s": 1, "the rest": 12}, "shares_of_the_highest_filled_state_percent": {"Cl 3p": 66, "Tl 6s": 23, "Pb 6s": 9, "Tl 6p": 1, "the rest": 1}, "shares_of_the_lowest_empty_state_percent": {"Tl 6p": 65, "Pb 6p": 16, "Cl 3p": 6, "Tl 6s": 1, "the rest": 12}}, "ground_state": {"method": "r²SCAN+rVV10", "program": "our DFT code", "energy_above_hull_meV_per_atom": 42, "magnetic_order": "none"}, "notes_on_the_results": {"notes": ["Part of Tl 6p lies far down, among the s bands, which pull its lower mark down to −14.2 eV, and can pull its centre too, which comes out at −4.51 eV, so neither is given as a value.", "Part of Pb 6p lies far down, among the s bands, which pull its lower mark down to −14.3 eV, and can pull its centre too, which comes out at −4.64 eV, so neither is given as a value."]}, "run_times": {"this_property": ["Our DFT code, r²SCAN+rVV10 single point with density of states (15 atoms, 4×4×4 k-mesh, 8×8×8 k-mesh for the density of states): 55 s on 16 vCPUs (Intel Xeon)."]}}